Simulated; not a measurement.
{"formula": "EuGe(PO4)2", "space_group": "C2/m", "property": "orbital make-up of the electronic states", "method": {"name": "r²SCAN, with Löwdin's projections of the states", "program": "our DFT code", "known_error": "In our tests on 61 crystals, our DFT code and VASP agreed within 0.05 eV on a centre and 1 point on a share nine times in ten, but another choice of orbitals often changes a share by 10 to 60% of itself, and typically moves a centre by 0.1 eV, or by 0.3 for an early metal's d and 0.7 for a metal's p."}, "notes": ["Our DFT code projects the states on free atoms' orbitals, made orthogonal by Löwdin's method, and our own script averages over energy, so counts and shares are approximate.", "A shell's centre is the mean energy of the middle 80% of its filled states, over all its element's atoms, and its marks are the means around their 10% and 90% points. Its count includes its share of the bonds, so a formally empty shell has one too.", "Energies are from the valence-band top, and states are counted down to −12 eV, or −17 for Ge 4s. A shell may have gaps between its marks, so its centre is a mean and needn't be a level. Weight in a distant band can pull a mark far out, and the centre too.", "The shares of the highest filled and the lowest empty state are means over any states that are degenerate with them. Those within 0.3 eV can differ, since a flatter band nearby can outweigh that state.", "The d shell of Eu is wide enough to take in part of the neighbours' states, so its weight in the filled states can be too high.", "These states are calculated without spin–orbit coupling, which would split Eu 4f.", "The remaining notes are on the crystal's structure and ground state.", "r²SCAN can make the volume of a compound of divalent Eu 5% too small.", "r²SCAN puts europium's filled 4f states too high, so the real gap may be much wider than r²SCAN's.", "r²SCAN can choose the wrong magnetic order, or give one to a crystal that really has none."], "caution": "Some of these results are doubtful; see the notes after them.", "structure": {"cell": {"a": 7.852, "b": 5.09, "c": 7.35, "beta": 94.34}, "sites": [["Eu", "2a", 0, 0, 0], ["Ge", "2c", 0, 0, 0.5], ["P", "4i", 0.3681, 0, 0.7071], ["O", "4i", 0.2319, 0, 0.5481], ["O", "4i", 0.3091, 0, 0.8976], ["O", "8j", 0.0182, 0.252, 0.3129]], "relaxed_in": "r²SCAN", "starting_structure": "a calculated one, made by putting other elements into a structure from the Materials Project or the Crystallography Open Database and relaxing it with the learned potential PET-OMat"}, "values": {"filled_shells": {"Eu 5d": {"electrons_per_atom": 0.6, "centre_eV": -7.41, "lower_mark_eV": -9.8, "upper_mark_eV": -5.6}, "Eu 4f": {"electrons_per_atom": 7.0, "centre_eV": -0.09, "lower_mark_eV": -0.2, "upper_mark_eV": 0.0}, "Ge 4s": {"electrons_per_atom": 0.6, "centre_eV": -14.25, "lower_mark_eV": -15.6, "upper_mark_eV": -8.9}, "Ge 4p": {"electrons_per_atom": 0.6, "centre_eV": -10.21, "lower_mark_eV": -11.6, "upper_mark_eV": -7.1}, "P 3p": {"electrons_per_atom": 0.9, "centre_eV": -9.6, "lower_mark_eV": -11.2, "upper_mark_eV": -7.1}, "O 2p": {"electrons_per_atom": 4.6, "centre_eV": -7.22, "lower_mark_eV": -10.2, "upper_mark_eV": -5.4}}, "shares_within_0.3_eV_of_the_valence_band_top_percent": {"Eu 4f": 99}, "shares_within_0.3_eV_of_the_conduction_band_bottom_percent": {"Ge 4s": 35, "O 2p": 15, "P 3p": 5, "Eu 5d": 2, "Eu 4f": 1, "the rest": 42}, "shares_of_the_highest_filled_state_percent": {"Eu 4f": 98, "O 2p": 1}, "shares_of_the_lowest_empty_state_percent": {"Ge 4s": 28, "O 2p": 12, "P 3p": 1, "Eu 5d": 1, "the rest": 58}, "other_spins_edge_below_the_valence_band_top_eV": 4.74, "other_spins_edge_above_the_conduction_band_bottom_eV": 0.11, "top_and_bottom_have_opposite_spins": false}, "ground_state": {"method": "r²SCAN", "program": "our DFT code", "energy_above_hull_meV_per_atom": 17, "magnetic_order": "ferromagnetic", "kind_of_order_is_decided_in_this_method": false}, "notes_on_the_results": {"notes": ["What a shell has below the lowest energy that is counted, as in the 2s bands of N, O and F, is left out, so its count can be short. That limit may run through a band here, so the marks and centres of Ge 4p, P 3p and O 2p may depend on it.", "The rest of the states lies in shells that aren't named, such as most elements' outer s, or in no orbital, as between the atoms. At the conduction-band bottom it is so large that the named shells are a poor description. Most metals' empty p shells aren't projected on, so their neighbours' counts and shares take in part of that weight.", "The remaining notes are on the crystal's structure and ground state.", "Going by its formulas, the lowest mixture of competing phases holds more trivalent Eu than the crystal does. r²SCAN binds that ion too weakly, and so puts the crystal too low against that mixture.", "The magnetic order is undecided, since the lowest states are too close to rank with confidence.", "The gap depends on the order: in r²SCAN and on the same k-points, another state, with opposed spins and no net moment, has a gap that is 0.05 eV wider."]}, "run_times": {"this_property": ["Our DFT code, r²SCAN single point with density of states (12 atoms, 196 k-points, 1,352-point k-mesh for the density of states, spin-polarised): 66 s on 16 vCPUs (Intel Xeon)."]}}